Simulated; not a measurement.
{"formula": "Ba3Ru2O9", "space_group": "R-3c", "property": "shifts of the vibrations at Γ with pressure", "method": {"name": "harmonic modes at Γ, from force constants by displacements in r²SCAN, in cells with 2% less and more volume, with the shape and atoms relaxed, in the same magnetic order", "program": "The DFT code, with our own scripts for the modes and their slopes", "known_error": "In our only test on a metal, Sb, the slope was nearly twice the measured one, while in 14 insulators without moments, half of 62 measured slopes, all under 10 cm⁻¹ per GPa, were met within 0.4."}, "notes": ["A Grüneisen parameter is −d ln ν/d ln V, and a slope is that times the frequency over the bulk modulus, both at zero pressure and 0 K.", "In our tests, two codes' Grüneisen parameters differed by up to 0.15 for lines above 170 cm⁻¹, and mostly by up to 0.4 for those from 90 to 150, and none under 90 was compared. For a line near 90 cm⁻¹ that pressure softens fast, they were −5.9 and −4.4.", "In our tests on 20 non-magnetic metals in r²SCAN, 1.5 times the k-points along each axis changed the highest line's Grüneisen parameter by 3% or less in 18, and by 10 and 14% in the other two.", "The k-points can move a metal's low modes far: in our tests a denser mesh raised one by half in one metal, and made a large imaginary one real in another.", "The remaining notes are on the crystal's structure and ground state.", "Without a U, r²SCAN can turn an insulating oxide or halide with moments into a metal.", "r²SCAN can give a metal moments that are too large, or that the real one lacks, and can choose the wrong order."], "caution": "Some of these results are doubtful; see the notes after them.", "values": {"highest_mode_slope_cm-1_per_GPa": 3.7, "highest_mode_gruneisen_parameter": 0.38, "least_gruneisen_parameter_of_modes_from_50_cm-1": 0.15, "modes": [{"frequency_cm-1": 61, "symmetry": "Eg", "allowed_in": "Raman", "gruneisen_parameter": 5.9, "slope_cm-1_per_GPa": 4.5, "kinetic_energy_and_motion": "Ba 97%"}, {"frequency_cm-1": 64, "symmetry": "A2g", "allowed_in": "neither Raman nor infrared", "gruneisen_parameter": 3.2, "slope_cm-1_per_GPa": 2.5, "kinetic_energy_and_motion": "Ba 57%, Ru 29%"}, {"frequency_cm-1": 72, "symmetry": "Eu", "allowed_in": "infrared", "gruneisen_parameter": 4.4, "slope_cm-1_per_GPa": 4.0, "kinetic_energy_and_motion": "Ba 99%"}, {"frequency_cm-1": 73, "symmetry": "A2u", "allowed_in": "infrared", "gruneisen_parameter": 5.3, "slope_cm-1_per_GPa": 4.8, "kinetic_energy_and_motion": "Ba 72%, Ru 20%"}, {"frequency_cm-1": 74, "symmetry": "Eg", "allowed_in": "Raman", "gruneisen_parameter": 4.0, "slope_cm-1_per_GPa": 3.7, "kinetic_energy_and_motion": "Ba 58%, O 22%, Ru 20%"}, {"frequency_cm-1": 88, "symmetry": "Eu", "allowed_in": "infrared", "gruneisen_parameter": 2.6, "slope_cm-1_per_GPa": 2.9, "kinetic_energy_and_motion": "Ba 91%"}, {"frequency_cm-1": 91, "symmetry": "A1g", "allowed_in": "Raman", "gruneisen_parameter": 2.2, "slope_cm-1_per_GPa": 2.5, "kinetic_energy_and_motion": "Ba 99%"}, {"frequency_cm-1": 94, "symmetry": "A2u", "allowed_in": "infrared", "gruneisen_parameter": 3.3, "slope_cm-1_per_GPa": 3.9, "kinetic_energy_and_motion": "Ba 72%, Ru 16%"}, {"frequency_cm-1": 96, "symmetry": "Eg", "allowed_in": "Raman", "gruneisen_parameter": 3.8, "slope_cm-1_per_GPa": 4.6, "kinetic_energy_and_motion": "Ba 85%"}, {"frequency_cm-1": 97, "symmetry": "A2g", "allowed_in": "neither Raman nor infrared", "gruneisen_parameter": 2.4, "slope_cm-1_per_GPa": 2.9, "kinetic_energy_and_motion": "Ba 93%"}, {"frequency_cm-1": 105, "symmetry": "A1u", "allowed_in": "neither Raman nor infrared", "gruneisen_parameter": 2.1, "slope_cm-1_per_GPa": 2.8, "kinetic_energy_and_motion": "Ba 99%"}, {"frequency_cm-1": 115, "symmetry": "A2g", "allowed_in": "neither Raman nor infrared", "gruneisen_parameter": 4.0, "slope_cm-1_per_GPa": 5.8, "kinetic_energy_and_motion": "O 43%, Ba 35%, Ru 23%"}, {"frequency_cm-1": 118, "symmetry": "A2g", "allowed_in": "neither Raman nor infrared", "gruneisen_parameter": 4.0, "slope_cm-1_per_GPa": 5.9, "kinetic_energy_and_motion": "O 76%, Ba 15%; turns Ru₂O₉ groups"}, {"frequency_cm-1": 125, "symmetry": "Eu", "allowed_in": "infrared", "gruneisen_parameter": 3.2, "slope_cm-1_per_GPa": 5.0, "kinetic_energy_and_motion": "Ba 46%, O 28%, Ru 25%"}, {"frequency_cm-1": 131, "symmetry": "Eg", "allowed_in": "Raman", "gruneisen_parameter": 3.1, "slope_cm-1_per_GPa": 5.1, "kinetic_energy_and_motion": "Ba 36%, O 34%, Ru 30%"}, {"frequency_cm-1": 134, "symmetry": "Eu", "allowed_in": "infrared", "gruneisen_parameter": 2.4, "slope_cm-1_per_GPa": 4.0, "kinetic_energy_and_motion": "O 54%, Ru 40%; turns Ru₂O₉ groups"}, {"frequency_cm-1": 143, "symmetry": "Eg", "allowed_in": "Raman", "gruneisen_parameter": 2.4, "slope_cm-1_per_GPa": 4.3, "kinetic_energy_and_motion": "Ru 51%, O 42%; turns Ru₂O₉ groups"}, {"frequency_cm-1": 166, "symmetry": "Eg", "allowed_in": "Raman", "gruneisen_parameter": 2.9, "slope_cm-1_per_GPa": 6.0, "kinetic_energy_and_motion": "O 70%, Ru 20%; bends Ru₂O₉ groups"}, {"frequency_cm-1": 174, "symmetry": "A2u", "allowed_in": "infrared", "gruneisen_parameter": 2.91, "slope_cm-1_per_GPa": 6.4, "kinetic_energy_and_motion": "O 99%; turns Ru₂O₉ groups"}, {"frequency_cm-1": 194, "symmetry": "Eg", "allowed_in": "Raman", "gruneisen_parameter": 2.7, "slope_cm-1_per_GPa": 6.6, "kinetic_energy_and_motion": "O 88%; bends Ru₂O₉ groups"}, {"frequency_cm-1": 218, "symmetry": "Eu", "allowed_in": "infrared", "gruneisen_parameter": 1.58, "slope_cm-1_per_GPa": 4.3, "kinetic_energy_and_motion": "O 66%, Ru 32%; bends Ru₂O₉ groups"}, {"frequency_cm-1": 220, "symmetry": "A1g", "allowed_in": "Raman", "gruneisen_parameter": 1.64, "slope_cm-1_per_GPa": 4.5, "kinetic_energy_and_motion": "O 100%; bends Ru₂O₉ groups"}, {"frequency_cm-1": 228, "symmetry": "Eu", "allowed_in": "infrared", "gruneisen_parameter": 1.42, "slope_cm-1_per_GPa": 4.1, "kinetic_energy_and_motion": "O 91%; bends Ru₂O₉ groups"}, {"frequency_cm-1": 233, "symmetry": "Eg", "allowed_in": "Raman", "gruneisen_parameter": 1.59, "slope_cm-1_per_GPa": 4.7, "kinetic_energy_and_motion": "O 93%; bends Ru₂O₉ groups"}, {"frequency_cm-1": 237, "symmetry": "A1u", "allowed_in": "neither Raman nor infrared", "gruneisen_parameter": 0.81, "slope_cm-1_per_GPa": 2.4, "kinetic_energy_and_motion": "O 68%, Ru 32%; bends Ru₂O₉ groups"}, {"frequency_cm-1": 240, "symmetry": "A1u", "allowed_in": "neither Raman nor infrared", "gruneisen_parameter": 1.27, "slope_cm-1_per_GPa": 3.8, "kinetic_energy_and_motion": "O 79%, Ru 21%; bends Ru₂O₉ groups"}, {"frequency_cm-1": 246, "symmetry": "Eg", "allowed_in": "Raman", "gruneisen_parameter": 1.65, "slope_cm-1_per_GPa": 5.1, "kinetic_energy_and_motion": "O 79%, Ru 20%; bends Ru₂O₉ groups"}, {"frequency_cm-1": 257, "symmetry": "A2u", "allowed_in": "infrared", "gruneisen_parameter": 1.29, "slope_cm-1_per_GPa": 4.2, "kinetic_energy_and_motion": "O 100%; bends Ru₂O₉ groups"}, {"frequency_cm-1": 262, "symmetry": "A1g", "allowed_in": "Raman", "gruneisen_parameter": 0.88, "slope_cm-1_per_GPa": 2.9, "kinetic_energy_and_motion": "Ru 66%, O 33%; bends Ru₂O₉ groups"}, {"frequency_cm-1": 275, "symmetry": "Eu", "allowed_in": "infrared", "gruneisen_parameter": 1.96, "slope_cm-1_per_GPa": 6.8, "kinetic_energy_and_motion": "O 93%; bends Ru₂O₉ groups"}, {"frequency_cm-1": 276, "symmetry": "A2g", "allowed_in": "neither Raman nor infrared", "gruneisen_parameter": 1.21, "slope_cm-1_per_GPa": 4.2, "kinetic_energy_and_motion": "O 100%; bends Ru₂O₉ groups"}, {"frequency_cm-1": 297, "symmetry": "Eu", "allowed_in": "infrared", "gruneisen_parameter": 1.35, "slope_cm-1_per_GPa": 5.0, "kinetic_energy_and_motion": "O 96%; bends Ru₂O₉ groups"}, {"frequency_cm-1": 326, "symmetry": "A1g", "allowed_in": "Raman", "gruneisen_parameter": 0.15, "slope_cm-1_per_GPa": 0.6, "kinetic_energy_and_motion": "O 81%, Ru 19%; bends Ru₂O₉ groups"}, {"frequency_cm-1": 330, "symmetry": "A2g", "allowed_in": "neither Raman nor infrared", "gruneisen_parameter": 0.15, "slope_cm-1_per_GPa": 0.6, "kinetic_energy_and_motion": "O 82%, Ru 17%; bends Ru₂O₉ groups"}, {"frequency_cm-1": 337, "symmetry": "A2u", "allowed_in": "infrared", "gruneisen_parameter": 0.54, "slope_cm-1_per_GPa": 2.3, "kinetic_energy_and_motion": "O 78%, Ru 22%; bends Ru₂O₉ groups"}, {"frequency_cm-1": 354, "symmetry": "A1u", "allowed_in": "neither Raman nor infrared", "gruneisen_parameter": 0.3, "slope_cm-1_per_GPa": 1.3, "kinetic_energy_and_motion": "O 64%, Ru 36%; bends Ru₂O₉ groups"}, {"frequency_cm-1": 373, "symmetry": "Eu", "allowed_in": "infrared", "gruneisen_parameter": 0.66, "slope_cm-1_per_GPa": 3.1, "kinetic_energy_and_motion": "O 87%; bends Ru₂O₉ groups"}, {"frequency_cm-1": 392, "symmetry": "Eg", "allowed_in": "Raman", "gruneisen_parameter": 0.54, "slope_cm-1_per_GPa": 2.7, "kinetic_energy_and_motion": "O 93%; bends Ru₂O₉ groups"}, {"frequency_cm-1": 431, "symmetry": "Eu", "allowed_in": "infrared", "gruneisen_parameter": 0.72, "slope_cm-1_per_GPa": 3.9, "kinetic_energy_and_motion": "O 93%; stretches Ru–O"}, {"frequency_cm-1": 434, "symmetry": "Eg", "allowed_in": "Raman", "gruneisen_parameter": 0.66, "slope_cm-1_per_GPa": 3.6, "kinetic_energy_and_motion": "O 95%; stretches Ru–O"}, {"frequency_cm-1": 448, "symmetry": "Eu", "allowed_in": "infrared", "gruneisen_parameter": 0.62, "slope_cm-1_per_GPa": 3.5, "kinetic_energy_and_motion": "O 100%; stretches Ru–O antisymmetrically"}, {"frequency_cm-1": 455, "symmetry": "Eg", "allowed_in": "Raman", "gruneisen_parameter": 0.7, "slope_cm-1_per_GPa": 4.0, "kinetic_energy_and_motion": "O 97%; stretches Ru–O antisymmetrically"}, {"frequency_cm-1": 463, "symmetry": "A2u", "allowed_in": "infrared", "gruneisen_parameter": 0.64, "slope_cm-1_per_GPa": 3.7, "kinetic_energy_and_motion": "O 90%; stretches Ru–O"}, {"frequency_cm-1": 467, "symmetry": "A2g", "allowed_in": "neither Raman nor infrared", "gruneisen_parameter": 0.65, "slope_cm-1_per_GPa": 3.8, "kinetic_energy_and_motion": "O 90%; stretches Ru–O"}, {"frequency_cm-1": 505, "symmetry": "A1u", "allowed_in": "neither Raman nor infrared", "gruneisen_parameter": 0.25, "slope_cm-1_per_GPa": 1.6, "kinetic_energy_and_motion": "O 97%; stretches Ru–O symmetrically"}, {"frequency_cm-1": 539, "symmetry": "A1g", "allowed_in": "Raman", "gruneisen_parameter": 0.43, "slope_cm-1_per_GPa": 2.9, "kinetic_energy_and_motion": "O 91%; stretches Ru–O symmetrically"}, {"frequency_cm-1": 594, "symmetry": "A2u", "allowed_in": "infrared", "gruneisen_parameter": 0.46, "slope_cm-1_per_GPa": 3.4, "kinetic_energy_and_motion": "O 94%; stretches Ru–O symmetrically"}, {"frequency_cm-1": 606, "symmetry": "Eg", "allowed_in": "Raman", "gruneisen_parameter": 0.5, "slope_cm-1_per_GPa": 3.8, "kinetic_energy_and_motion": "O 87%; stretches Ru–O antisymmetrically"}, {"frequency_cm-1": 654, "symmetry": "Eu", "allowed_in": "infrared", "gruneisen_parameter": 0.59, "slope_cm-1_per_GPa": 4.9, "kinetic_energy_and_motion": "O 85%, Ru 15%; stretches Ru–O antisymmetrically"}, {"frequency_cm-1": 654, "symmetry": "A1u", "allowed_in": "neither Raman nor infrared", "gruneisen_parameter": 0.4, "slope_cm-1_per_GPa": 3.3, "kinetic_energy_and_motion": "O 92%; stretches Ru–O symmetrically"}, {"frequency_cm-1": 661, "symmetry": "Eg", "allowed_in": "Raman", "gruneisen_parameter": 0.44, "slope_cm-1_per_GPa": 3.7, "kinetic_energy_and_motion": "O 85%; stretches Ru–O antisymmetrically"}, {"frequency_cm-1": 662, "symmetry": "A2g", "allowed_in": "neither Raman nor infrared", "gruneisen_parameter": 0.5, "slope_cm-1_per_GPa": 4.1, "kinetic_energy_and_motion": "O 93%; stretches Ru–O symmetrically"}, {"frequency_cm-1": 689, "symmetry": "Eu", "allowed_in": "infrared", "gruneisen_parameter": 0.53, "slope_cm-1_per_GPa": 4.6, "kinetic_energy_and_motion": "O 87%; stretches Ru–O antisymmetrically"}, {"frequency_cm-1": 762, "symmetry": "A1g", "allowed_in": "Raman", "gruneisen_parameter": 0.38, "slope_cm-1_per_GPa": 3.7, "kinetic_energy_and_motion": "O 95%; stretches Ru–O symmetrically"}], "bulk_modulus_GPa": 80, "percent_change_of_axes_for_1_percent_of_volume": {"a": 0.27, "c": 0.47}}, "structure": {"cell": {"a": 10.013, "c": 13.894}, "sites": [["Ba", "18e", 0.3329, 0, 0.25], ["Ru", "12c", 0, 0, 0.1476], ["O", "18e", 0.853, 0, 0.25], ["O", "36f", 0.0003, 0.1613, 0.4126]], "relaxed_in": "r²SCAN", "starting_structure": "a calculated one from the Alexandria database"}, "ground_state": {"method": "r²SCAN", "program": "dft", "energy_above_hull_meV_per_atom": 0, "magnetic_order": "ferromagnetic"}, "notes_on_the_results": {"notes": ["If it's really a metal, free electrons largely hide the infrared lines.", "A separate calculation of its harmonic spectrum, by frozen waves, found no imaginary mode at its own wavevectors.", "The remaining notes are on the crystal's structure and ground state.", "The Ru ions lie on a symmetry axis and, by a rough count from the net moment, may have their d level partly filled. Uniform strains that split it led to no clearly lower state, but no run started from a Jahn–Teller distortion that alternates from ion to ion. So r²SCAN could have missed a gap that needs such a distortion, or an order of the orbitals or charges.", "The ground state leaves out spin–orbit coupling, which is strong on Ru, and can change or remove the moments, and with them the order and any gap."]}, "run_times": {"this_property": ["r²SCAN relaxation in a fixed cell, 7 runs (28 atoms, 256 k-points, spin-polarised): from 29 s (1 step) to 73 s (5 steps) on 16 vCPUs (AMD EPYC), summing to 5.8 min.", "r²SCAN finite-difference Γ-point phonons with their ground state, 3 runs (28 atoms, 256 k-points, spin-polarised): 49 to 59 min each on 16 vCPUs (AMD EPYC), summing to 2.7 h.", "Together these used 45 vCPU-hours."]}}